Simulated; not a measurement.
{"formula": "Sr6RhAu", "space_group": "C2/m", "property": "Bader charges", "method": {"name": "r²SCAN+rVV10, with Bader's analysis of the density", "program": "our DFT code", "known_error": "In our tests on over 100 crystals, our DFT code's and VASP's mean charges of an element differed by 0.01 e in the median, and by about 0.3 e at most, in perchlorates, where our DFT code's match a calculation with all the electrons."}, "notes": ["Sites are numbered by element in the order of the structure's list, and are given only where an element's atoms differ by 0.05 e or more.", "A Bader charge is not an oxidation state: in a salt it's usually smaller, and in an alloy it also counts how the atoms share the space.", "Our own script averages the atoms' charges, and gives any maximum of the density on a bond between two like atoms of a non-metal or metalloid to those atoms.", "Electrons between the atoms, as in an electride, count as an atom's unless the density has a maximum there.", "The values leave out spin–orbit coupling."], "structure": {"cell": {"a": 7.479, "b": 12.864, "c": 7.47, "beta": 107.59}, "sites": [["Sr", "4i", 0.2463, 0, 0.7609], ["Sr", "8j", 0.2349, 0.1596, 0.2416], ["Rh", "2a", 0, 0, 0], ["Au", "2d", 0, 0.5, 0.5]], "relaxed_in": "r²SCAN+rVV10", "starting_structure": "a calculated one from the Alexandria database"}, "values": {"mean_charges_e": {"Sr": 0.85, "Rh": -2.91, "Au": -2.19}, "charges_of_unlike_sites_e": {"Sr1": 0.74, "Sr2": 0.9}, "mean_basin_volumes_Å3": {"Sr": 36.8, "Rh": 63.0, "Au": 58.8}}, "ground_state": {"method": "r²SCAN+rVV10", "program": "our DFT code", "energy_above_hull_meV_per_atom": 16, "magnetic_order": "none"}, "run_times": {"this_property": ["Our DFT code, r²SCAN+rVV10 single point with Bader charges (8 atoms, 256 k-points): 18 s on 16 vCPUs (AMD EPYC)."]}}